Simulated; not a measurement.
{"formula": "PrRu4P12", "space_group": "Im-3", "property": "relaxed structure and ground state", "method": {"name": "BLYP", "program": "our DFT code", "in_general": "The crystal is relaxed with density functional theory in our DFT code, a plane-wave PAW code, using BLYP, a GGA functional, with spin. DFT starts from a learned potential's guess (PET-MAD or PET-OMat) where that lies near the starting structure, and from the starting structure too where the guess goes far. A few collinear magnetic orders are tried wherever a moment survives, and the relaxation keeps the starting symmetry unless such an order lowers it. All this is at 0 K, for perfectly ordered crystals, without zero-point energy, spin–orbit coupling, a Hubbard U or long-range dispersion forces.", "caveats": ["Holding 4f in the core can leave false steps in formation energy against La and Lu, which keep it in the valence. We haven't measured them in BLYP. A frozen 4f shell overstates the lanthanides' contraction. In our r²SCAN tests against measured cells, insulators' volumes were typically 2% too large with Pr or Nd and 1 to 2% too small with Dy to Tm, against 0.5% too large with Y, La or Lu.", "Our PAW files hold the 4f electrons of Pr in the core, as those of a trivalent ion, so its 4f moments and levels are left out unless a method treats that shell by name."]}, "notes": ["Pr is calculated as trivalent, with its 4f electrons held in the core, so their moment and levels are left out. Its PAW file is pslibrary's, regenerated by Quantum ESPRESSO 7.5's atomic code with an added f projector that was set by agreement with VASP.", "Holding 4f in the core can leave false steps in formation energy against La and Lu, which keep it in the valence. We haven't measured them in BLYP. A frozen 4f shell overstates the lanthanides' contraction. In our r²SCAN tests against measured cells, insulators' volumes were typically 2% too large with Pr or Nd and 1 to 2% too small with Dy to Tm, against 0.5% too large with Y, La or Lu."], "values": {"volume_Å3_per_atom": 16.58, "density_g_per_cm3": 5.4, "formation_energy_eV_per_atom": -0.533, "band_gap_eV": 0.0, "magnetic_order_without_4f_moments": "none"}, "structure": {"cell": {"a": 8.26}, "sites": [["Pr", "2a", 0, 0, 0], ["Ru", "8c", 0.25, 0.25, 0.25], ["P", "24g", 0, 0.1428, 0.3571]], "relaxed_in": "BLYP", "starting_structure": "a calculated one from the Materials Project", "before_relaxation": {"space_group": "Im-3", "cell": {"a": 8.072}, "sites": [["Pr", "2a", 0, 0, 0], ["Ru", "8c", 0.25, 0.25, 0.25], ["P", "24g", 0, 0.1434, 0.3584]]}}, "notes_on_the_results": {"notes": ["Relaxed PrRu₄P₁₂: space group Im-3, 17 atoms in the primitive cell, 16.58 Å³ per atom, 5.40 g/cm³", "Neighbours: Pr has 12 P at 3.18 Å and 8 Ru at 3.58 Å. Ru has 6 P at 2.41 Å and 2 Pr at 3.58 Å [RuP₆ octahedron, angles 82 to 98°]. P has 2 P at 2.36 Å, 2 Ru at 2.41 Å and 1 Pr at 3.18 Å.", "Formation energy: −0.533 eV per atom, from double hcp Pr (space group P6_3/mmc), hcp Ru (space group P6_3/mmc) and black P (space group Cmce; measured enthalpies usually start from red P or else from white P, which lies higher).", "Magnetism: no moments survive from a start with parallel spins. Pr's 4f moment is left out, since its 4f electrons are held in the core.", "Band gap (BLYP): none, so it is a metal. The density of states at the Fermi level, averaged over about 0.1 eV, is 0.29 per eV per atom."]}, "run_times": {"this_calculation": ["The learned potential PET-OMat, first guess at the structure, which DFT may not use (17 atoms): 8 s on 4 vCPUs (AMD EPYC).", "Our DFT code, BLYP single point, 4 runs (17 atoms): from 6 s (5×5×5 k-mesh, light settings) to 13 s (7×7×7 k-mesh) on 4 vCPUs, summing to 39 s.", "Our DFT code, BLYP relaxation (17 atoms, 6×6×6 k-mesh, 5 steps): 9 s on 16 vCPUs (AMD EPYC).", "Our DFT code, BLYP single point with band energies (17 atoms, 6×6×6 k-mesh, bands at 59 k-points): 30 s on 4 vCPUs (Intel Xeon).", "Together these used 7.5 vCPU-minutes."]}}